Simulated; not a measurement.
{"formula": "Ba2SrRhO6", "space_group": "C2/m", "property": "magnetic ordering temperature, exchange couplings and magnons", "method": {"name": "r²SCAN linear response, with a classical Monte Carlo", "program": "The DFT code and UppASD 6.0.2", "known_error": "On insulators it came within a fifth of the measured ordering temperature for 10 of 16 in our first test, but within a quarter for only 3 of 11 in a second, where it gave 0.5 to 5 times the measured one."}, "notes": ["These values belong to the calculated collinear order, which may well not be the real one, and another order would have others.", "The spins are turned slightly, with all the electrons free to relax, and the energy is mapped on E = −Σ J e·e over pairs of unit vectors, so a positive J favours parallel spins.", "The response is on a k-mesh of 48 points, with 412 empty bands and a smearing of 0.05 eV.", "The model leaves out anisotropy, which can hold a collinear order against a small gain.", "The Curie–Weiss temperature is much rougher than an ordering temperature, and can have the wrong sign where couplings compete.", "A coupling's neighbours are the number of such pairs that an atom of its first site has, on average.", "With the same couplings, quantum spins S would have mean-field and Curie–Weiss temperatures (S + 1)/S times as large as these classical ones.", "An element's sites are numbered as they come in the structure.", "The remaining notes are on the crystal's structure and ground state.", "r²SCAN can choose the wrong magnetic order, or give one to a crystal that really has none."], "caution": "Some of these results are doubtful; see the notes after them.", "structure": {"cell": {"a": 10.387, "b": 5.984, "c": 6.109, "beta": 125.04}, "sites": [["Ba", "4i", 0.2468, 0, 0.7417], ["Sr", "2a", 0, 0, 0], ["Rh", "2d", 0, 0.5, 0.5], ["O", "4i", 0.2793, 0, 0.2175], ["O", "8j", 0.0343, 0.2732, 0.3149]], "relaxed_in": "r²SCAN", "starting_structure": "a calculated one from the Alexandria database"}, "values": {"neel_temperature_K": null, "mean_field_temperature_K": null, "curie_weiss_temperature_K": -143, "model_keeps_the_order": false, "magnon_bandwidth_meV": null, "mean_spins_with_what_they_induce_μB": {"Rh": 2.9}, "chief_couplings": [{"pair": "Rh–Rh", "distance_Å": 5.99, "neighbours": 6, "spins": "67% opposed", "J_meV": {"from": -4.12, "to": -2.99}}, {"pair": "Rh–Rh", "distance_Å": 6.07, "neighbours": 4, "spins": "half opposed", "J_meV": -3.06}, {"pair": "Rh–Rh", "distance_Å": 6.11, "neighbours": 2, "spins": "opposed", "J_meV": -2.08}]}, "ground_state": {"method": "r²SCAN", "program": "dft", "energy_above_hull_meV_per_atom": 0, "magnetic_order": "antiferromagnetic"}, "notes_on_the_results": {"notes": ["In this calculation it is an insulator. The moments on O1 (0.19 μB) and O2 (0.17 μB) count as induced, and not as spins.", "All of one atom's couplings add up to: Rh +11.2 meV. In such a sum each counts as positive where it favours this order. The model fades them out between 7 and 14 Å, and each sum is of the faded ones, though the chief couplings are given whole. Pairs that the crystal's symmetry relates have different couplings in this order, which no Heisenberg model on a rigid lattice would give. The couplings are therefore averaged, and then add up to: Rh +12.9 meV. In the model, parallel spins lie 25 meV per spin above this order, with the structure held.", "Cooled in UppASD, the model ends in a spiral or canted state, 0.55 meV per spin below this order. That gain is 7.8% of the cooled state's energy. In that state the Rh–Rh pairs at 5.99 Å that are parallel in this order have a mean cosine of −0.81, and the Rh–Rh pairs at 6.07 Å that are parallel in this order have a mean cosine of −0.81. That is for the averaged couplings. With those that were calculated, a small turn lowers this order's energy markedly, so a canted state or another order may lie lower.", "In a classical Monte Carlo (UppASD) the cooled state orders at 22 K, against 54 K in mean field. Since that state isn't the collinear order that was calculated, neither of its temperatures is given as a value. Couplings from small turns may not hold so far from the calculated order, so they suggest only that turning some spins would lower it.", "In our tests this response put near neighbours' couplings up to about 4 meV too far in favour of the order that it started from. With couplings as weak as these, that can decide whether the order is stable, and raise its temperature and its magnons' energies and speeds.", "The remaining notes are on the crystal's structure and ground state.", "The crystal's relaxation began in space group P2_1/c with 20 atoms in the primitive cell, and ended within 0.03 Å of the higher symmetry of space group C2/m.", "In its magnetic order, a distortion shifts atoms by up to 0.01 Å, which is averaged out in the structure that is given.", "Without a U, the gap in r²SCAN of a compound with moments on an open d shell can be several times too narrow.", "The ground state leaves out spin–orbit coupling, which is strong on Rh, and can change or remove the moments, and with them the order and any gap."]}, "run_times": {"this_property": ["r²SCAN single point (40 atoms, 36 k-points, spin-polarised, light settings): 22 s on 16 vCPUs (AMD EPYC).", "r²SCAN single point with exchange couplings (40 atoms, 48 k-points, spin-polarised): 11 min on 32 vCPUs (AMD EPYC).", "UppASD, classical Heisenberg Monte Carlo temperature scan with the model's ground state (4 spins and 156 couplings per cell, supercells of some thousands of spins): 87 s on 16 vCPUs (Intel Xeon).", "Together these used 6.1 vCPU-hours."]}}